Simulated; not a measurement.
{"series": "RhCl(CO)2* + AlH2* → Rh(CO)2* + AlH2Cl*, on the clean faces of conductors", "what_changes": "the face", "about": "These values are gathered from the members' own records, and the series may have further members that aren't given here. A pair of members is compared in the methods that have both. The methods disagree on it if two put it in opposite orders, each by more than any stated margin, and it's otherwise too close to tell if one is within that margin. Signs are counted likewise. A percentage is null where the mean size is within the margin. Agreement between methods doesn't show that they're right.", "quantities": [{"quantity": "the reaction's energy, in eV", "methods_and_checks": ["Plane-wave PAW DFT. rev-vdW-DF2 made the structures and vibrations, from starts that learned potentials proposed, and r²SCAN+rVV10, optB88-vdW and RPBE are single points on those structures. optB88-vdW is close kin to rev-vdW-DF2, so their agreement shows little, and RPBE has no dispersion, so it binds large fragments too weakly. A star marks what is adsorbed. Each fragment is alone in its cell on a clean face, where a film that grows is crowded and rough. Energies are electronic, with no zero-point energy unless they say so. Against 9 binding energies of H, O and small molecules on Ru, Rh and Ir, derived from measurements, the mean absolute error was 0.33 eV (29% of the mean size) in rev-vdW-DF2, 0.49 (43%) in r²SCAN+rVV10, 0.33 (29%) in optB88-vdW and 0.29 (25%) in RPBE. In rev-vdW-DF2, all of them were too strong. RPBE's error is mostly that of NH₃ and two alkanes, which it binds too weakly or not at all. In rev-vdW-DF2, 7 differences between them of over 0.2 eV (0.61 on average) were 25% off, and 100% had the right sign. So rev-vdW-DF2 missed our pass mark (0.2 eV and 25%, with differences under 50% off and 85% right in sign). Trends between faces are barely tested. No measured case had a halogen, a precursor or a large ligand, or was on Mo or a compound. In all 26 whole reactions that were checked against tabulated enthalpies (of metal halides, carbonyls and RuO₄), all four methods put the way from the gaseous precursor to the film too far uphill, by a mean 1.6 to 1.9 eV a molecule (47% to 57% of the mean size). Their spread doesn't show this error, and how it's shared among the steps is unknown."], "members": [{"member": "Rh(111)", "note": "AlH2* is 0.18 eV higher in rev-vdW-DF2 in the lowest pose found with no bond past the usual limit. AlH2Cl* is 0.78 eV higher in rev-vdW-DF2 in the lowest pose found with no bond past the usual limit. Rh(CO)2* has a ligand that touches its Rh only by another atom than the usual C, which is 2.59 Å away.", "rev-vdW-DF2": -0.85, "r²SCAN+rVV10": -0.95, "optB88-vdW": -0.78, "RPBE": -1.04}, {"member": "RhAl(110)", "rev-vdW-DF2": -1.3, "r²SCAN+rVV10": -1.41, "optB88-vdW": -1.27, "RPBE": -1.56}], "agreement": {"margin": 0.05, "all methods but RPBE": {"on_each_member's_sign": {"agree": 2, "disagree": 0}, "on_each_pair's_order": {"agree": 1, "disagree": 0}}, "all methods": {"on_each_member's_sign": {"agree": 2, "disagree": 0}, "on_each_pair's_order": {"agree": 1, "disagree": 0}}, "r²SCAN+rVV10 against rev-vdW-DF2": {"on_each_member's_sign": {"agree": 2, "disagree": 0}, "on_each_pair's_order": {"agree": 1, "disagree": 0}, "mean_difference": -0.105, "mean_absolute_difference_as_percent_of_the_mean_size": 9.8, "mean_absolute_difference_in_changes_between_members_as_percent_of_their_mean_size": 2.2}, "optB88-vdW against rev-vdW-DF2": {"on_each_member's_sign": {"agree": 2, "disagree": 0}, "on_each_pair's_order": {"agree": 1, "disagree": 0}, "mean_difference": 0.05, "mean_absolute_difference_as_percent_of_the_mean_size": 4.7, "mean_absolute_difference_in_changes_between_members_as_percent_of_their_mean_size": 8.9}, "RPBE against rev-vdW-DF2": {"on_each_member's_sign": {"agree": 2, "disagree": 0}, "on_each_pair's_order": {"agree": 1, "disagree": 0}, "mean_difference": -0.225, "mean_absolute_difference_as_percent_of_the_mean_size": 20.9, "mean_absolute_difference_in_changes_between_members_as_percent_of_their_mean_size": 15.6}}}, {"quantity": "the barrier, as the rise from the reactants to the highest of them, the top and the products, in eV", "methods_and_checks": ["Plane-wave PAW DFT. rev-vdW-DF2 made the structures and vibrations, from starts that learned potentials proposed, and r²SCAN+rVV10, optB88-vdW and RPBE are single points on those structures. optB88-vdW is close kin to rev-vdW-DF2, so their agreement shows little, and RPBE has no dispersion, so it binds large fragments too weakly. A star marks what is adsorbed. Each fragment is alone in its cell on a clean face, where a film that grows is crowded and rough. Energies are electronic, with no zero-point energy unless they say so. Against 15 barriers of small molecules on Ru, Rh, Ir and NiAl, derived from measurements (three are those of functionals that match molecular beams, one of them RPBE), the mean absolute error was 0.41 eV (46% of the mean size) in rev-vdW-DF2, 0.50 (55%) in r²SCAN+rVV10, 0.35 (39%) in optB88-vdW and 0.16 (18%) in RPBE. On average rev-vdW-DF2 put the 7 from the gas 0.56 eV (77%) too low, the 5 splittings on the surface 0.29 eV (31%) too low and the 3 recombinations 0.28 eV (22%) too high. In rev-vdW-DF2, 29 differences between them of over 0.2 eV (0.87 on average) were 58% off, and 86% had the right sign. So rev-vdW-DF2 missed our pass mark (0.2 eV and 25%, with differences under 50% off and 85% right in sign). RPBE met it. Trends between faces are barely tested. No measured case had a halogen, a precursor or a large ligand, or was on Mo or a silicide. In all 26 whole reactions that were checked against tabulated enthalpies (of metal halides, carbonyls and RuO₄), all four methods put the way from the gaseous precursor to the film too far uphill, by a mean 1.6 to 1.9 eV a molecule (47% to 57% of the mean size). Their spread doesn't show this error, and how it's shared among the steps is unknown."], "members": [{"member": "Rh(111)", "note": "On the lowest proposed path DFT couldn't converge this step's saddle, so the barrier is only an estimate, which may be too high or too low. Further bonds part past its top. AlH2* is 0.18 eV higher in rev-vdW-DF2 in the lowest pose found with no bond past the usual limit. AlH2Cl* is 0.78 eV higher in rev-vdW-DF2 in the lowest pose found with no bond past the usual limit. Rh(CO)2* has a ligand that touches its Rh only by another atom than the usual C, which is 2.59 Å away. ", "r²SCAN+rVV10": 0.6, "RPBE": 0.58}, {"member": "RhAl(110)", "note": "The saddle's mode hardly changes the reacting Rh–Cl or Cl–Al distance, so it's mainly another motion, such as a turn, a slide or an approach to the slab. ", "rev-vdW-DF2": 0.38, "r²SCAN+rVV10": 0.58, "optB88-vdW": 0.27, "RPBE": 0.14}]}]}